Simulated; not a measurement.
{"formula": "YSbBr6", "space_group": "C2", "property": "orbital make-up of the electronic states", "method": {"name": "r²SCAN+rVV10, with Löwdin's projections of the states", "program": "our DFT code", "known_error": "In our tests on 61 crystals, our DFT code and VASP agreed within 0.05 eV on a centre and 1 point on a share nine times in ten, but another choice of orbitals often changes a share by 10 to 60% of itself, and typically moves a centre by 0.1 eV, or by 0.3 for an early metal's d and 0.7 for a metal's p."}, "notes": ["Our DFT code projects the states on free atoms' orbitals, made orthogonal by Löwdin's method, and our own script averages over energy, so counts and shares are approximate.", "A shell's centre is the mean energy of the middle 80% of its filled states, over all its element's atoms, and its marks are the means around their 10% and 90% points. Its count includes its share of the bonds, so a formally empty shell has one too.", "Energies are from the valence-band top, and states are counted down to −17 eV. A shell may have gaps between its marks, so its centre is a mean and needn't be a level. Weight in a distant band can pull a mark far out, and the centre too.", "The shares of the highest filled and the lowest empty state are means over any states that are degenerate with them. Those within 0.3 eV can differ, since a flatter band nearby can outweigh that state.", "The rest of the states lies in shells that aren't named, such as most elements' outer s, or in no orbital, as between the atoms. Most metals' empty p shells aren't projected on, so their neighbours' counts and shares take in part of that weight.", "The d shell of Y is wide enough to take in part of the neighbours' states, so its weight in the filled states can be too high.", "These states are calculated without spin–orbit coupling, which would split Br 4p and Sb 5p.", "The remaining notes are on the crystal's structure and ground state.", "The gap of a halide in r²SCAN+rVV10 is typically 25 to 35% too narrow, by our tests.", "With spin–orbit coupling a gap in r²SCAN+rVV10 is usually too narrow, so it needn't be nearer the real one than the gap without."], "values": {"filled_shells": {"Y 4d": {"electrons_per_atom": 1.7, "centre_eV": null, "lower_mark_eV": null, "upper_mark_eV": -1.2}, "Sb 5s": {"electrons_per_atom": 2.0, "centre_eV": -7.42, "lower_mark_eV": -11.2, "upper_mark_eV": -0.2}, "Sb 5p": {"electrons_per_atom": 2.1, "centre_eV": null, "lower_mark_eV": null, "upper_mark_eV": -3.1}, "Br 4p": {"electrons_per_atom": 5.3, "centre_eV": -2.0, "lower_mark_eV": -3.6, "upper_mark_eV": -0.9}}, "shares_within_0.3_eV_of_the_valence_band_top_percent": {"Br 4p": 76, "Sb 5s": 19, "Y 4d": 4, "the rest": 1}, "shares_within_0.3_eV_of_the_conduction_band_bottom_percent": {"Sb 5p": 59, "Br 4p": 27, "Y 4d": 6, "the rest": 8}, "shares_of_the_highest_filled_state_percent": {"Br 4p": 76, "Sb 5s": 19, "Y 4d": 4, "the rest": 1}, "shares_of_the_lowest_empty_state_percent": {"Sb 5p": 61, "Br 4p": 26, "Y 4d": 5, "the rest": 8}}, "structure": {"cell": {"a": 7.051, "b": 12.199, "c": 6.752, "beta": 110.18}, "sites": [["Y", "2a", 0, 0, 0], ["Sb", "2a", 0, 0.3328, 0], ["Br", "4c", 0.236, 0.1654, 0.2552], ["Br", "4c", 0.2452, 0.995, 0.7507], ["Br", "4c", 0.2468, 0.3388, 0.7505]], "relaxed_in": "r²SCAN+rVV10", "starting_structure": "a calculated one from the Open Quantum Materials Database"}, "ground_state": {"method": "r²SCAN+rVV10", "program": "our DFT code", "energy_above_hull_meV_per_atom": 9, "magnetic_order": "none"}, "notes_on_the_results": {"notes": ["Part of Y 4d lies far down, among the s bands, which pull its lower mark down to −13.9 eV, and can pull its centre too, which comes out at −3.54 eV, so neither is given as a value.", "Part of Sb 5p lies far down, among the s bands, which pull its lower mark down to −12.5 eV, and can pull its centre too, which comes out at −4.43 eV, so neither is given as a value."]}, "run_times": {"this_property": ["Our DFT code, r²SCAN+rVV10 single point with density of states (8 atoms, 100 k-points, 900-point k-mesh for the density of states): 48 s on 16 vCPUs (Intel Xeon)."]}}